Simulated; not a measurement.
{"formula": "Sr6Se5S", "space_group": "C2/m", "property": "core-level shift in X-ray photoemission", "of": {"line": "S 2p", "reference": "2H-TaS₂, in space group 194"}, "method": {"name": "r²SCAN without spin–orbit coupling, with a core electron taken out of one atom in a supercell of 36 atoms, and the valence electrons relaxed (ΔSCF). Our own script subtracts the reference crystal's result", "program": "VASP 6.6.1, with our DFT code and pydefect 0.10.1 for a charged supercell's images", "known_error": "In our tests on 31 lines of mostly covalent crystals with a gap and no oxygen or halogen, it missed the measured shifts by 0.3 eV on average, usually too high, and by about 0.9 in diamond, AlN and ZnS, while in ionic oxides most shifts were about 1 eV too high."}, "notes": ["The hole leaves the supercell charged. The screening part includes a correction of +0.43 eV for its periodic images, with the electrons' permittivity of 4.7 that our DFT code gives in r²SCAN.", "Counted from the valence band's top, as the known error's measurements of such crystals are too, a shift tells as much of that top as of the atom's charge. Counted from the Fermi level, as most spectra are, the line would lie higher by up to that top's real distance from the conduction band. The top is r²SCAN's, whose error differs between kinds of state, so a small shift between two crystals with unlike tops may be the functional's.", "A positive shift is a higher binding energy than the reference's. The initial-state part is from the level's depth in the ground state, and the screening part is positive where the hole is screened less well than in the reference. Satellites, vibrations and surfaces are left out.", "The level's depth is from the crystal's own cell, and the screening part from two runs of the supercell with the same settings, with the hole and without. There the hole's atom is a species of its own, and the others may have softer PAW files.", "The reference was calculated at its measured structure.", "The remaining notes are on the crystal's structure and ground state.", "The gap in r²SCAN+rVV10 is typically 20 to 30% too narrow, by our tests."], "values": {"binding_energy_from_the_valence_band_top_eV": 159.98, "binding_energy_shift_eV": -0.83, "initial_state_part_eV": -1.77, "screening_part_eV": 0.94, "counted_from": "the valence band's top", "reference_counted_from": "the Fermi level"}, "structure": {"cell": {"a": 7.6, "b": 13.162, "c": 7.598, "beta": 109.48}, "sites": [["Sr", "4i", 0.2546, 0, 0.7468], ["Sr", "8j", 0.2464, 0.3361, 0.7473], ["Se", "2a", 0, 0, 0], ["Se", "4g", 0, 0.3324, 0], ["Se", "4h", 0, 0.1666, 0.5], ["S", "2d", 0, 0.5, 0.5]], "relaxed_in": "r²SCAN+rVV10", "starting_structure": "a calculated one from the Alexandria database"}, "ground_state": {"method": "r²SCAN+rVV10", "program": "our DFT code", "energy_above_hull_meV_per_atom": 4, "magnetic_order": "none"}, "run_times": {"this_property": ["Our DFT code, r²SCAN DFPT permittivity and Born charges with their ground state (12 atoms, 60 k-points, further k-points of its own for the field's response): 31 s on 16 vCPUs (AMD EPYC).", "pydefect, image-charge correction: 3 s on 4 vCPUs (AMD EPYC).", "Its runs, timed or not, include those on its reference."]}}